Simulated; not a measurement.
{"formula": "BaMnP2O7", "space_group": "P-1", "property": "Raman spectrum", "method": {"name": "harmonic modes at Γ, from force constants by displacements in r²SCAN+U, and Raman tensors by perturbation theory in PBEsol, with Placzek's formula for a powder's areas at 532 nm and 300 K, off resonance", "program": "The DFT code, with our own scripts for the modes, their symmetries and their areas", "known_error": "In our tests on 11 magnets with a gap, ten of them with a U, half of 62 measured Raman lines were met within 1.2%, and nine in ten within 3.8%."}, "notes": ["Strongest means of largest area. Widths aren't calculated, and a narrow line may stand taller.", "At third order the DFT code takes a magnet only in a GGA without a U, whose gap is usually far too narrow, and the response may then be several times too large. So the lines' areas, the permittivity and any longitudinal frequency are unsettled, and nothing that rests on them counts as a value.", "Only a few kinds of bond are examined in naming a mode's motion, so it may also stretch others.", "Scattering by magnons is left out.", "Wavevectors q are in the reciprocal axes of the conventional cell.", "The remaining notes are on the crystal's structure and ground state.", "In our tests on oxides of divalent Mn or Ni, the gap in r²SCAN with a U was mostly too narrow, by up to 1.8 eV.", "r²SCAN+U can choose the wrong magnetic order, or give one to a crystal that really has none."], "caution": "Some of these results are doubtful; see the notes after them.", "structure": {"cell": {"a": 5.475, "b": 7.21, "c": 7.609, "alpha": 102.42, "beta": 90.58, "gamma": 93.63}, "sites": [["Ba", "2i", 0.2224, 0.2712, 0.4342], ["Mn", "2i", 0.2057, 0.1224, 0.8971], ["P", "2i", 0.2856, 0.6766, 0.9025], ["P", "2i", 0.2871, 0.7681, 0.2929], ["O", "2i", 0.0656, 0.8899, 0.3059], ["O", "2i", 0.0944, 0.8268, 0.9013], ["O", "2i", 0.2274, 0.4945, 0.7692], ["O", "2i", 0.2667, 0.6245, 0.0988], ["O", "2i", 0.2797, 0.6483, 0.4333], ["O", "2i", 0.4577, 0.2304, 0.1074], ["O", "2i", 0.4742, 0.1089, 0.698]], "relaxed_in": "r²SCAN+U (U = 1.7 eV on Mn)", "starting_structure": "a calculated one from the Materials Project"}, "values": {"lines_allowed_by_symmetry": 33, "strongest_line_cm-1": null, "strongest_line_percent_of_area": null, "strongest_line_efficiency_1e-9_per_cm_per_sr": null, "total_efficiency_1e-9_per_cm_per_sr": null, "lines": [{"frequency_cm-1": 56, "symmetry": "Ag", "area_percent_of_strongest": null, "kinetic_energy_and_motion": "Ba 53%, O 21%, Mn 18%"}, {"frequency_cm-1": 81, "symmetry": "Ag", "area_percent_of_strongest": null, "kinetic_energy_and_motion": "Ba 70%"}, {"frequency_cm-1": 97, "symmetry": "Ag", "area_percent_of_strongest": null, "kinetic_energy_and_motion": "Ba 50%, Mn 35%"}, {"frequency_cm-1": 102, "symmetry": "Ag", "area_percent_of_strongest": null, "kinetic_energy_and_motion": "Ba 60%, O 17%, Mn 16%"}, {"frequency_cm-1": 122, "symmetry": "Ag", "area_percent_of_strongest": null, "kinetic_energy_and_motion": "O 52%, Ba 26%, P 19%"}, {"frequency_cm-1": 128, "symmetry": "Ag", "area_percent_of_strongest": null, "kinetic_energy_and_motion": "O 48%, Mn 28%"}, {"frequency_cm-1": 143, "symmetry": "Ag", "area_percent_of_strongest": null, "kinetic_energy_and_motion": "O 42%, Mn 30%, P 16%"}, {"frequency_cm-1": 152, "symmetry": "Ag", "area_percent_of_strongest": null, "kinetic_energy_and_motion": "O 70%, P 21%"}, {"frequency_cm-1": 157, "symmetry": "Ag", "area_percent_of_strongest": null, "kinetic_energy_and_motion": "O 83%"}, {"frequency_cm-1": 169, "symmetry": "Ag", "area_percent_of_strongest": null, "kinetic_energy_and_motion": "O 64%, P 25%; shifts P₂O₇ groups"}, {"frequency_cm-1": 191, "symmetry": "Ag", "area_percent_of_strongest": null, "kinetic_energy_and_motion": "O 73%, Mn 23%"}, {"frequency_cm-1": 200, "symmetry": "Ag", "area_percent_of_strongest": null, "kinetic_energy_and_motion": "O 74%"}, {"frequency_cm-1": 221, "symmetry": "Ag", "area_percent_of_strongest": null, "kinetic_energy_and_motion": "O 54%, Mn 33%"}, {"frequency_cm-1": 264, "symmetry": "Ag", "area_percent_of_strongest": null, "kinetic_energy_and_motion": "O 65%, Mn 26%; bends P₂O₇ groups"}, {"frequency_cm-1": 291, "symmetry": "Ag", "area_percent_of_strongest": null, "kinetic_energy_and_motion": "O 61%, Mn 34%"}, {"frequency_cm-1": 331, "symmetry": "Ag", "area_percent_of_strongest": null, "kinetic_energy_and_motion": "O 89%; bends P₂O₇ groups"}, {"frequency_cm-1": 346, "symmetry": "Ag", "area_percent_of_strongest": null, "kinetic_energy_and_motion": "O 91%; bends P₂O₇ groups"}, {"frequency_cm-1": 366, "symmetry": "Ag", "area_percent_of_strongest": null, "kinetic_energy_and_motion": "O 84%, P 16%; bends P₂O₇ groups"}, {"frequency_cm-1": 456, "symmetry": "Ag", "area_percent_of_strongest": null, "kinetic_energy_and_motion": "O 94%; bends P₂O₇ groups"}, {"frequency_cm-1": 485, "symmetry": "Ag", "area_percent_of_strongest": null, "kinetic_energy_and_motion": "O 86%; bends P₂O₇ groups"}, {"frequency_cm-1": 496, "symmetry": "Ag", "area_percent_of_strongest": null, "kinetic_energy_and_motion": "O 77%, P 23%; bends P₂O₇ groups"}, {"frequency_cm-1": 519, "symmetry": "Ag", "area_percent_of_strongest": null, "kinetic_energy_and_motion": "O 74%, P 26%; bends P₂O₇ groups"}, {"frequency_cm-1": 560, "symmetry": "Ag", "area_percent_of_strongest": null, "kinetic_energy_and_motion": "O 62%, P 35%; bends P₂O₇ groups"}, {"frequency_cm-1": 573, "symmetry": "Ag", "area_percent_of_strongest": null, "kinetic_energy_and_motion": "O 75%, P 22%; bends P₂O₇ groups"}, {"frequency_cm-1": 608, "symmetry": "Ag", "area_percent_of_strongest": null, "kinetic_energy_and_motion": "O 84%, P 15%; bends P₂O₇ groups"}, {"frequency_cm-1": 752, "symmetry": "Ag", "area_percent_of_strongest": null, "kinetic_energy_and_motion": "O 56%, P 43%; stretches P–O symmetrically"}, {"frequency_cm-1": 908, "symmetry": "Ag", "area_percent_of_strongest": null, "kinetic_energy_and_motion": "O 78%, P 22%; stretches P–O"}, {"frequency_cm-1": 973, "symmetry": "Ag", "area_percent_of_strongest": null, "kinetic_energy_and_motion": "O 91%; stretches P–O"}, {"frequency_cm-1": 1016, "symmetry": "Ag", "area_percent_of_strongest": null, "kinetic_energy_and_motion": "O 66%, P 34%; stretches P–O"}, {"frequency_cm-1": 1040, "symmetry": "Ag", "area_percent_of_strongest": null, "kinetic_energy_and_motion": "O 73%, P 27%; stretches P–O"}, {"frequency_cm-1": 1068, "symmetry": "Ag", "area_percent_of_strongest": null, "kinetic_energy_and_motion": "O 57%, P 43%; stretches P–O antisymmetrically"}, {"frequency_cm-1": 1132, "symmetry": "Ag", "area_percent_of_strongest": null, "kinetic_energy_and_motion": "O 57%, P 43%; stretches P–O antisymmetrically"}, {"frequency_cm-1": 1204, "symmetry": "Ag", "area_percent_of_strongest": null, "kinetic_energy_and_motion": "O 56%, P 44%; stretches P–O antisymmetrically"}], "optical_modes_by_where_symmetry_allows_them": {"Raman": "33Ag", "infrared": "30Au"}, "mean_electronic_permittivity_in_PBEsol": null}, "ground_state": {"method": "r²SCAN+U", "program": "dft", "energy_above_hull_meV_per_atom": 0, "magnetic_order": "antiferromagnetic"}, "notes_on_the_results": {"notes": ["By the unsettled areas, the line of largest area, at 1040 cm⁻¹ and of symmetry Ag, has an efficiency of 68.0 × 10⁻⁹ per cm and steradian, and 22% of the area of all the lines. Together, they have 308 × 10⁻⁹ per cm and steradian.", "The line at 752 cm⁻¹ is 82% as strong as the strongest, so a small error could make them change places.", "In the vibration at 1040 cm⁻¹, with the largest move of an atom taken as 0.1 Å, the first-order changes of length include −0.06 to +0.14 Å for P–O (1.49 to 1.62 Å long, and changing most at 1.53), −0.06 to −0.01 Å for Mn–O (2.09 to 2.25 Å long, and changing most at 2.09) and −0.05 to 0.00 Å for Ba–O (2.70 to 3.00 Å long, and changing most at 2.78).", "For the three strongest lines by the unsettled areas, the sites with at least 15% of the kinetic energy are: O6 (30%) and O1 (23%) in the Ag line at 1040 cm⁻¹; O4 (25%), P1 (23%) and P2 (21%) in the Ag line at 752 cm⁻¹; O3 (45%) and P1 (38%) in the Ag line at 1204 cm⁻¹. An element's sites are numbered in the structure's order.", "With a least direct gap of only 2.46 eV in PBEsol, the Raman strengths are rough, and in our test a gap of 1.2 eV gave ZnO the wrong strongest line. They grow fast as a gap narrows, so any error in the gap shows in them, and a laser of 2.33 eV that is near the real gap, or above it, gives other strengths, by resonance.", "Its harmonic spectrum, by frozen waves, has a mode of 17i cm⁻¹ at q = (1/2, 1/2, 0), so the crystal may distort at 0 K, and all of this is for the undistorted structure."]}, "run_times": {"this_property": ["r²SCAN+U finite-difference Γ-point phonons with their ground state (44 atoms, 3×3×3 k-mesh, spin-polarised): 2.9 h on 16 vCPUs (AMD EPYC).", "PBEsol single point, 2 runs (44 atoms, spin-polarised): 20 s (3×3×3 k-mesh) and 85 s (64 k-points) on 16 vCPUs (Intel Xeon).", "PBEsol DFPT Raman tensors and χ⁽²⁾ with their ground state (44 atoms, 3×3×3 k-mesh, 4×4×4 k-mesh for the field's response in a reduced basis, spin-polarised): 1.9 h on 32 vCPUs (Intel Xeon).", "PBEsol single point with band energies, 2 runs (44 atoms, 64 k-points, spin-polarised): 96 s (bands at 30 k-points) and 3.5 min (bands at 106 k-points) on 16 vCPUs (Intel Xeon).", "Together these used 109 vCPU-hours."]}}